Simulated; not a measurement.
{"formula": "PrAuSn", "space_group": "P6_3/mmc", "property": "surface energy and work function", "of": {"face": "(1 0 -1 2)", "termination": "AuSn, with 2 Pr at 0.48 Å beneath it as cut"}, "method": {"name": "r²SCAN on a slab", "program": "our DFT code", "known_error": "In our r²SCAN tests, work functions were 0.2 eV too low on average and up to 0.7 (37 faces of 16 crystals), and five elements' mean surface energies within 21% of measurement; compounds' are untested."}, "notes": ["The surface stress is rough: in our test on one face of a metal, it went from 0.8 to 1.9 N/m with the mesh and the thickness.", "The cut breaks 11.1 Pr–Au (3.40 Å), 11.1 Pr–Sn (3.40 Å) and 3.7 Au–Sn (2.71 Å) bonds per nm², for the two new faces together.", "The slab is bare and stoichiometric. A learned potential (PET-OMat) chose its cut and starting positions, from which r²SCAN relaxed it, with its middle held. A reconstruction may have been missed, and no other thickness was tried.", "The values leave out spin–orbit coupling.", "The remaining notes are on the crystal's structure and ground state.", "A real form can lie above another if it is made at high pressure or temperature. DFT can also misrank two forms, as r²SCAN puts rutile above anatase, and hcp Co above bcc.", "Pr is calculated as trivalent, with its 4f electrons held in the core, so their moment and levels are left out. Its PAW file is pslibrary's, regenerated with an added f projector that was set by agreement with VASP.", "The ground state's values with spin–orbit coupling are our DFT code's without it, plus the changes that VASP finds in r²SCAN, since our DFT code can't add it with our PAW files that hold 4f electrons in the core."], "caution": "Some of these results are doubtful; see the notes after them.", "values": {"surface_energy_J_per_m2": null, "work_function_eV": 3.29, "tensile_surface_stress_averaged_over_directions_N_per_m": 1.0, "outer_atoms_move_out_from_slab_middle_A": {"Au": -0.67, "Sn": -0.26}}, "structure": {"cell": {"a": 4.695, "c": 8.18}, "sites": [["Pr", "2a", 0, 0, 0], ["Au", "2c", "1/3", "2/3", 0.25], ["Sn", "2d", "1/3", "2/3", 0.75]], "relaxed_in": "r²SCAN", "starting_structure": "a calculated one from the Materials Project", "slab": {"atoms": 30, "thickness_A": 14.4, "surface_cell": {"a": 4.69, "b": 11.53, "gamma": 90.0}}}, "ground_state": {"method": "r²SCAN", "program": "our DFT code", "energy_above_hull_meV_per_atom": 53, "magnetic_order_without_4f_moments": "none"}, "notes_on_the_results": {"notes": ["Relaxed in a learned potential, the crystal would itself distort in this face's cell. That may have lowered the surface energy by up to 0.17 J/m², so it isn't given as a value. The slab's free planes may have distorted too, so its other values are less sure.", "Relaxing forms new Au–Sn bonds of 3.02 Å in place of severed ones.", "The remaining notes are on the crystal's structure and ground state.", "The crystal lies 53 meV per atom above another structure of this formula, one built by analogy with a form of SmAuSn, in space group F-43m."]}, "run_times": {"this_property": ["The learned potential PET-OMat, first guess at the structure, which DFT may not use (6 atoms): 7 s on 4 vCPUs (Intel Xeon).", "The learned potential PET-OMat, screening and relaxations of candidate slabs, 3 runs (at most 112 atoms): from 37 s (1 face) to 5.1 min (13 faces) on 16 vCPUs (AMD EPYC), summing to 7.1 min.", "Our DFT code, r²SCAN relaxation in a fixed cell, 3 runs (cell with vacuum): from 34 s (24 atoms, 40 k-points, 6 steps) to 88 s (30 atoms, 32 k-points, 9 steps) on 16 vCPUs (AMD EPYC), summing to 2.6 min.", "Our DFT code, r²SCAN single point, 4 runs: from 18 s (12 atoms, 672 k-points) to 73 s (24 atoms, 84 k-points, cell with vacuum) on 16 vCPUs, summing to 3.1 min.", "Our DFT code, r²SCAN single point, 2 runs (6 atoms): 81 s (1,344 k-points) and 2.2 min (1,380 k-points) on 4 vCPUs (Intel Xeon).", "Together these used 3.7 vCPU-hours.", "These runs were for 3 cuts of its faces together."]}}